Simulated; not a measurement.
{"formula": "HfNi4P2", "space_group": "P4_2/mnm", "property": "Bader charges", "method": {"name": "r²SCAN, with Bader's analysis of the density", "program": "our DFT code", "known_error": "In our tests on over 100 crystals, our DFT code's and VASP's mean charges of an element differed by 0.01 e in the median, and by about 0.3 e at most, in perchlorates, where our DFT code's match a calculation with all the electrons."}, "notes": ["A Bader charge is not an oxidation state: in a salt it's usually smaller, and in an alloy it also counts how the atoms share the space.", "Our own script averages the atoms' charges, and gives any maximum of the density on a bond between two like atoms of a non-metal or metalloid to those atoms.", "Electrons between the atoms, as in an electride, count as an atom's unless the density has a maximum there.", "The values leave out spin–orbit coupling."], "structure": {"cell": {"a": 6.874, "c": 3.53}, "sites": [["Hf", "2a", 0, 0, 0], ["Ni", "8i", 0.1672, 0.5833, 0], ["P", "4f", 0.2805, 0.2805, 0]], "relaxed_in": "r²SCAN", "starting_structure": "a calculated one from the Materials Project"}, "values": {"mean_charges_e": {"Hf": 1.83, "Ni": -0.03, "P": -0.85}, "mean_basin_volumes_Å3": {"Hf": 12.6, "Ni": 10.6, "P": 14.3}}, "ground_state": {"method": "r²SCAN", "program": "our DFT code", "energy_above_hull_meV_per_atom": 0, "magnetic_order": "none"}, "run_times": {"this_property": ["Our DFT code, r²SCAN single point with Bader charges (14 atoms, 504 k-points): 50 s on 4 vCPUs (AMD EPYC)."]}}